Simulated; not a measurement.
{"formula": "C13H11NO4", "space_group": "P-1", "property": "effective masses", "method": {"name": "r²SCAN+rVV10 without spin–orbit coupling or phonons, as the bare bands' conductivity masses, averaged over each edge's carriers at 300 K", "program": "The DFT code and BoltzTraP2 26.3.1"}, "notes": ["A carrier's mass is the harmonic mean over directions.", "The distance to the next band is the least at one k-point, among the states within 0.1 eV of the edge.", "A density-of-states mass gives the effective density of states at 300 K, and can lie under the conductivity mass where a band isn't parabolic.", "Values are capped at 50 mₑ. A heavier mass is only rough, and the interpolation's noise can make it far too light.", "Coordinates of k are in the reciprocal axes of the conventional cell.", "The remaining notes are on the crystal's structure and ground state.", "In a crystal of molecules, the gap in r²SCAN+rVV10 was typically 35 to 45% narrower than by G₀W₀ in our tests."], "structure": {"cell": {"a": 5.399, "b": 7.153, "c": 14.988, "alpha": 95, "beta": 95.31, "gamma": 111.32}, "sites": [["C", "2i", -0.0177, 0.1611, 0.3725], ["C", "2i", 0.0618, 0.3347, 0.8984], ["C", "2i", 0.1674, 0.7278, 0.6474], ["C", "2i", 0.1671, 0.2136, 0.4569], ["C", "2i", 0.1713, 0.9453, 0.3731], ["C", "2i", 0.2454, 0.2902, 0.966], ["C", "2i", 0.2628, 0.7773, 0.3553], ["C", "2i", 0.3466, 0.7432, 0.7272], ["C", "2i", 0.3958, 0.8857, 0.8043], ["C", "2i", 0.3166, 0.2566, 0.1209], ["C", "2i", 0.3579, 0.3968, 0.1962], ["C", "2i", 0.4744, 0.6031, 0.7283], ["C", "2i", 0.4363, 0.1141, 0.1201], ["H", "2i", 0.0466, 0.2467, 0.8334], ["H", "2i", 0.1338, 0.6926, 0.0805], ["H", "2i", 0.1569, 0.4954, 0.8913], ["H", "2i", 0.144, 0.6062, 0.5945], ["H", "2i", 0.1285, 0.6695, 0.2999], ["H", "2i", 0.267, 0.7033, 0.4158], ["H", "2i", 0.3005, 0.9954, 0.8045], ["H", "2i", 0.2645, 0.5069, 0.1934], ["H", "2i", 0.4359, 0.4924, 0.6692], ["H", "2i", 0.4677, 0.834, 0.3381], ["H", "2i", 0.3999, 0.0051, 0.0611], ["O", "2i", 0.1473, 0.2651, 0.047], ["O", "2i", 0.2235, 0.3435, 0.5204], ["O", "2i", 0.2858, 0.0701, 0.4533], ["O", "2i", 0.4598, 0.2831, 0.9538], ["N", "2i", -0.0026, -0.0095, 0.3241]], "relaxed_in": "r²SCAN+rVV10", "starting_structure": "a measured one from the Crystallography Open Database"}, "values": {"electron_mass_mₑ": 8.1, "electron_masses_by_direction_mₑ": {"at 2° from a": 3.0, "at 21° from the normal to the ac plane": 39, "at 14° from the normal to the ab plane": "over 50"}, "electron_density_of_states_mass_mₑ": 8.1, "effective_density_of_conduction_states_at_300_K_per_cm3": 5.7e+20, "conduction_bottom_at": "near k = (0.5, −0.17, 0.33)", "distance_to_the_next_conduction_band_eV": 0.05, "hole_mass_mₑ": 14, "hole_masses_by_direction_mₑ": {"at 10° from b": 6.7, "at 22° from the normal to the bc plane": 24, "at 9° from [10−1]": 40}, "hole_density_of_states_mass_mₑ": 9.7, "effective_density_of_valence_states_at_300_K_per_cm3": 7.6e+20, "valence_top_at": "near k = (−0.13, 0.06, 0.19)", "distance_to_the_next_valence_band_eV": 0.12}, "ground_state": {"method": "r²SCAN+rVV10", "program": "dft", "energy_above_hull_meV_per_atom": 227, "magnetic_order": "none"}, "notes_on_the_results": {"notes": ["Electrons, whose edge lies at a point near k = (0.5, −0.17, 0.33): 3.02 mₑ at 2° from a, 38.7 at 21° from the normal to the ac plane and 83 at 14° from the normal to the ab plane, with a harmonic mean of 8.12. Their density-of-states mass, with all bands and valleys, is 8.06 mₑ. At the edge's own wavevector, the next band lies 0.10 eV higher. Among the states within 0.1 eV of the edge, that vertical distance falls to about 0.05 eV.", "The remaining notes are on the crystal's structure and ground state.", "Its volume ends 10% smaller than in the measured structure from which it began. The calculation leaves out thermal and zero-point expansion."], "on_the_method": {"known_error": "We have no test on crystals of molecules or on bands as narrow as its electrons' and holes', whose masses depend strongly on the functional, and whose real carriers often hop as small polarons."}}, "run_times": {"this_property": ["r²SCAN+rVV10 single point with band energies, 5 runs (58 atoms, 24 k-points): from 10 s (bands at 2 k-points) to 43 s (bands at 320 k-points) on 16 vCPUs (AMD EPYC), summing to 2.3 min.", "BoltzTraP2, band interpolation and Boltzmann transport (58 atoms, 4 bands, 285 irreducible k-points): 3 s on 4 vCPUs (Intel Xeon).", "Together these used 37 vCPU-minutes."]}}